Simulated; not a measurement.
{"formula": "NiPt3", "space_group": "Cmmm", "property": "orbital make-up of the electronic states", "method": {"name": "r²SCAN, with Löwdin's projections of the states", "program": "our DFT code", "known_error": "In our tests on 61 crystals, our DFT code and VASP agreed within 0.05 eV on a centre and 1 point on a share nine times in ten, but another choice of orbitals often changes a share by 10 to 60% of itself, and typically moves a centre by 0.1 eV, or by 0.3 for an early metal's d and 0.7 for a metal's p."}, "notes": ["Our DFT code projects the states on free atoms' orbitals, made orthogonal by Löwdin's method, and our own script averages over energy, so counts and shares are approximate.", "A shell's centre is the mean energy of the middle 80% of its filled states, over all its element's atoms, and its marks are the means around their 10% and 90% points. Its count includes its share of the bonds, so a formally empty shell has one too.", "Energies are from the Fermi level, and states are counted down to −12 eV. A shell may have gaps between its marks, so its centre is a mean and needn't be a level. Weight in a distant band can pull a mark far out, and the centre too.", "Densities of states are of both spins, and are converged to about 5%, except beside narrow peaks and in dips. Those at the Fermi level are averaged over about 0.1 eV, so beside a steep edge they take in its tail.", "The rest of the states lies in shells that aren't named, such as most elements' outer s, or in no orbital, as between the atoms. Most metals' empty p shells aren't projected on, so their neighbours' counts and shares take in part of that weight.", "These states are calculated without spin–orbit coupling, which would split Pt 5d.", "The remaining notes are on the crystal's structure and ground state.", "r²SCAN can give a metal moments that are too large, or that the real one lacks, and can choose the wrong order."], "values": {"filled_shells": {"Ni 3d": {"electrons_per_atom": 8.7, "centre_eV": -2.28, "lower_mark_eV": -4.3, "upper_mark_eV": -0.7}, "Pt 5d": {"electrons_per_atom": 9.0, "centre_eV": -3.62, "lower_mark_eV": -6.3, "upper_mark_eV": -0.9}}, "states_at_the_fermi_level_per_eV_per_atom": 0.88, "mean_states_per_eV_per_atom_in_ranges_from_the_fermi_level": {"−1.5 to 0 eV": 1.32, "−0.3 to 0 eV": 0.97, "0 to 0.3 eV": 0.86, "0 to 1.5 eV": 0.61}, "shares_at_the_fermi_level_percent": {"Pt 5d": 71, "Ni 3d": 22, "the rest": 8}, "states_at_the_fermi_level_per_eV_per_atom_of_its_element": {"Ni 3d": 0.76, "Pt 5d": 0.82}}, "structure": {"cell": {"a": 5.435, "b": 7.715, "c": 2.751}, "sites": [["Ni", "2a", 0, 0, 0], ["Pt", "2b", 0.5, 0, 0], ["Pt", "4f", 0.25, 0.25, 0.5]], "relaxed_in": "r²SCAN", "starting_structure": "a calculated one from the Alexandria database"}, "ground_state": {"method": "r²SCAN", "program": "our DFT code", "energy_above_hull_meV_per_atom": 10, "magnetic_order": "ferromagnetic"}, "notes_on_the_results": {"notes": ["Within 1.5 eV of the Fermi level the density of states, per eV and atom and averaged over about 0.1 eV, is highest (1.79) at −1.45 eV. Within 1.5 eV of the Fermi level it is lowest (0.28) at the upper end of that range.", "The remaining notes are on the crystal's structure and ground state.", "Another structure of this formula, one built by analogy with a form of CoPt₃, in space group R-3m, lies 7 meV per atom below the crystal."]}, "run_times": {"this_property": ["Our DFT code, r²SCAN single point with density of states (4 atoms, 832 k-points, 5,400-point k-mesh for the density of states, spin-polarised): 28 s on 16 vCPUs (AMD EPYC)."]}}